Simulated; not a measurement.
{"formula": "SrIrV2O8", "space_group": "P-3m1", "property": "a calculation that gave no result", "of": {"calculation": "magnetocrystalline anisotropy", "settings": {"functional": "r2SCAN", "self-consistent": false}}, "method": {"name": "magnetocrystalline anisotropy, for the crystal as relaxed in r²SCAN", "program": "dft"}, "notes": ["The remaining notes are on the crystal's structure and ground state.", "Without a U, r²SCAN can turn an insulating oxide or halide with moments into a metal.", "The magnetic orders were compared without spin–orbit coupling, which is strong on Ir, and can change which is lowest.", "r²SCAN can give a metal moments that are too large, or that the real one lacks, and can choose the wrong order."], "caution": "The crystal's structure or ground state is in some doubt; see the notes after the results.", "structure": {"cell": {"a": 5.507, "c": 6.731}, "sites": [["Sr", "1a", 0, 0, 0], ["Ir", "1b", 0, 0, 0.5], ["V", "2d", "1/3", "2/3", 0.2427], ["O", "2d", "1/3", "2/3", 0.9987], ["O", "6i", 0.1602, 0.8398, 0.3194]], "relaxed_in": "r²SCAN", "starting_structure": "a calculated one from the Alexandria database"}, "ground_state": {"method": "r²SCAN", "program": "dft", "energy_above_hull_meV_per_atom": 81, "magnetic_order": "antiferromagnetic", "kind_of_order_is_decided_in_this_method": false}, "notes_on_the_results": {"notes": ["The anisotropy is not settled, since the spins' response to spin–orbit coupling could not be solved.", "The remaining notes are on the crystal's structure and ground state.", "The magnetic order is undecided, since the lowest states are too close to rank with confidence.", "A distortion to a lower symmetry strains the crystal by up to 0.2% and shifts atoms by up to 0.02 Å, which is averaged out in the structure that is given.", "The ground state's Fermi level lies about 0.4 eV below a gap of about 1.6 eV, with 2 holes between them for every 24 atoms.", "Spin–orbit coupling takes the ground state's largest spin moment from 0.43 to 0.19 μB."]}, "run_times": {"this_calculation": ["r²SCAN single point with force-theorem magnetic anisotropy, stopped by an error (24 atoms, 144 k-points, spin-polarised): 1.7 min on 16 vCPUs (AMD EPYC)."]}}